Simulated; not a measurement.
{"formula": "Sr3CrTi2O9", "space_group": "P-3m1", "property": "relaxed structure and formation energy", "method": {"name": "r²SCAN", "program": "dft", "known_error": "On oxides and halides in our tests, it missed measured formation enthalpies by 0.07 eV per atom and volumes by 1% on average. Its competing phases and elements may have used any of our builds. Put on one zero, their energies agreed within 0.13 meV per atom in nine of ten, but about one magnetic run in fifty ended in another state."}, "notes": ["A learned potential took the relaxation's first steps, and DFT finished it. No distortion of lower symmetry was looked for, except any that an order of spins or orbitals brings, so the crystal may be unstable against one.", "The hull is built from a list of measured and predicted phases of these elements, in the same method. Most of those were relaxed by a learned potential and then loosely by DFT, which in a few left the potential's cell as it was.", "In our tests the cohesive energies of 22 transition metals missed by 0.4 eV per atom on average, and a compound carries its elements' errors in proportion.", "A label such as Sr1 counts that element's sites, in the structure's order.", "Our list of phases has no other structure of this formula, so none was compared.", "Its gap is called direct or indirect in the zone of the magnetic cell, which is twice as large as the crystal's primitive cell and folds its bands.", "r²SCAN can choose the wrong magnetic order, or give one to a crystal that really has none."], "caution": "Some of these results are doubtful; see the notes after them.", "structure": {"cell": {"a": 5.482, "c": 6.715}, "sites": [["Sr", "1a", 0, 0, 0], ["Sr", "2d", "1/3", "2/3", 0.3348], ["Cr", "1b", 0, 0, 0.5], ["Ti", "2d", "1/3", "2/3", 0.8307], ["O", "3e", 0.5, 0, 0], ["O", "6i", 0.1645, 0.8355, 0.664]], "relaxed_in": "r²SCAN", "before_relaxation": {"source": "a calculated one from the Alexandria database", "space_group": "P-3m1", "cell": {"a": 5.541, "c": 6.801}, "sites": [["Sr", "1a", 0, 0, 0], ["Sr", "2d", "1/3", "2/3", 0.3336], ["Cr", "1b", 0, 0, 0.5], ["Ti", "2d", "1/3", "2/3", 0.8311], ["O", "3e", 0.5, 0, 0], ["O", "6i", 0.165, 0.835, 0.6656]]}}, "values": {"formation_energy_eV_per_atom": -3.195, "energy_above_hull_meV_per_atom": 7, "cohesive_energy_eV_per_atom": 6.12, "band_gap_eV": 0.25, "gap_is_direct": false, "least_direct_gap_eV": 0.3, "density_g_per_cm3": 5.27, "volume_Å3_per_atom": 11.65, "magnetic_order": "antiferromagnetic", "kind_of_order_is_decided_in_this_method": true, "net_moment_μB_per_formula_unit": 0.0, "dimensions_of_bonding": 3, "is_polar": false, "nearest_neighbours_Å": {"Cr–O": 1.91, "Ti–O": 1.95, "Sr–O": 2.73}, "neighbours": {"Sr1": "12 O at 2.74 Å [SrO₁₂ cuboctahedron]", "Sr2": "12 O (3 at 2.73, 6 at 2.74 and 3 at 2.75 Å) [SrO₁₂ cuboctahedron]", "Cr": "6 O at 1.91 Å [CrO₆ octahedron]", "Ti": "6 O (3 at 1.95 and 3 at 1.96 Å) [TiO₆ octahedron]", "O1": "2 Ti at 1.95 Å (180° apart) and 4 Sr (2 at 2.74 and 2 at 2.75 Å)", "O2": "1 Cr at 1.91 Å, 1 Ti at 1.96 Å (Cr–O–Ti 180°) and 4 Sr (1 at 2.73 and 3 at 2.74 Å)"}, "shortest_distances_of_other_pairs_Å": {"Sr–Ti": 3.33, "Sr–Cr": 3.35, "Sr–Sr": 3.87, "Cr–Ti": 3.87, "Ti–Ti": 3.9}, "lowest_mixture_of_other_formulas": [{"formula": "SrTiO3", "space_group": "I4/mcm", "share_of_atoms": 0.667, "formation_energy_eV_per_atom": -3.454, "structure_is_from": "the Materials Project"}, {"formula": "Sr3Cr2O8", "space_group": "P2/c", "share_of_atoms": 0.217, "formation_energy_eV_per_atom": -2.711, "structure_is_from": "the Materials Project"}, {"formula": "SrCr2O4", "space_group": "Pmmn", "share_of_atoms": 0.117, "formation_energy_eV_per_atom": -2.68, "structure_is_from": "the Materials Project"}], "energy_above_that_mixture_meV_per_atom": 7}, "notes_on_the_results": {"notes": ["Through its 12 O, Sr1 shares faces with 6 Sr, 2 Cr and 6 Ti, and corners with 12 Sr. Through its 12 O, Sr2 shares faces with 6 Sr, 3 Cr and 5 Ti, and corners with 12 Sr. Through its 6 O, Cr shares faces with 8 Sr, and corners with 6 Ti. Through its 6 O, Ti shares faces with 8 Sr, and corners with 3 Cr and 3 Ti (Ti–O–Ti 180°).", "The formation energy is relative to fcc Sr (ferromagnetic in r²SCAN, unlike the real metal; the moments lower that metal by about 8 meV per Sr atom), antiferromagnetic bcc Cr, ω-Ti (lower in r²SCAN than its usual form) and O₂ molecules.", "In its magnetic order, a distortion strains the crystal by up to 0.7% and shifts atoms by up to 0.04 Å, which is averaged out in the structure that is given. Before that averaging, Cr has 6 O (4 at 1.89 and 2 at 1.96 Å).", "Without a U, the gap in r²SCAN of a compound with moments on an open d shell can be several times too narrow."]}, "run_times": {"relaxation_and_ground_state": ["The learned potential PET-OMat, first guess at the structure, which DFT may not use (15 atoms): 12 s on 4 vCPUs (Intel Xeon).", "r²SCAN single point, 5 runs (15 atoms): from 11 s (144 k-points, light settings) to 23 s (144 k-points, spin-polarised, light settings) on 4 vCPUs (AMD EPYC), summing to 90 s.", "r²SCAN single point, 14 runs (spin-polarised): from 9 s (15 atoms, 288 k-points, light settings) to 78 s (30 atoms, 280 k-points) on 16 vCPUs (AMD EPYC), summing to 6.2 min.", "r²SCAN relaxation, 4 runs (spin-polarised): from 22 s (15 atoms, 240 k-points, 8 steps) to 66 s (15 atoms, 486 k-points, 7 steps) on 16 vCPUs (AMD EPYC), summing to 2.9 min.", "r²SCAN single point (60 atoms, 72 k-points, spin-polarised, light settings): 71 s on 16 vCPUs (AMD EPYC).", "r²SCAN single point with band energies, 4 runs (30 atoms, 400 k-points, spin-polarised): from 57 s (bands at 10 k-points) to 1.8 min (bands at 136 k-points) on 16 vCPUs (AMD EPYC), summing to 5.4 min.", "Together these used 4.3 vCPU-hours."]}}